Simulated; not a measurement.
{"formula": "Hf2Pt3Au", "space_group": "P4mm", "property": "orbital make-up of the electronic states", "method": {"name": "r²SCAN, with Löwdin's projections of the states", "program": "our DFT code", "known_error": "In our tests on 61 crystals, our DFT code and VASP agreed within 0.05 eV on a centre and 1 point on a share nine times in ten, but another choice of orbitals often changes a share by 10 to 60% of itself, and typically moves a centre by 0.1 eV, or by 0.3 for an early metal's d and 0.7 for a metal's p."}, "notes": ["Our DFT code projects the states on free atoms' orbitals, made orthogonal by Löwdin's method, and our own script averages over energy, so counts and shares are approximate.", "A shell's centre is the mean energy of the middle 80% of its filled states, over all its element's atoms, and its marks are the means around their 10% and 90% points. Its count includes its share of the bonds, so a formally empty shell has one too.", "Energies are from the Fermi level, and states are counted down to −12 eV, or −17 for Hf 5d. A shell may have gaps between its marks, so its centre is a mean and needn't be a level. Weight in a distant band can pull a mark far out, and the centre too.", "Densities of states are of both spins, and are converged to about 5%, except beside narrow peaks and in dips. Those at the Fermi level are averaged over about 0.1 eV, so beside a steep edge they take in its tail.", "The rest of the states lies in shells that aren't named, such as most elements' outer s, or in no orbital, as between the atoms. Most metals' empty p shells aren't projected on, so their neighbours' counts and shares take in part of that weight.", "These states are calculated without spin–orbit coupling, which would split Au 5d, Hf 5d and Pt 5d."], "structure": {"cell": {"a": 3.477, "c": 8.649}, "sites": [["Hf", "1a", 0, 0, 0], ["Hf", "1b", 0.5, 0.5, 0.4846], ["Pt", "1a", 0, 0, 0.328], ["Pt", "1a", 0, 0, 0.6499], ["Pt", "1b", 0.5, 0.5, 0.1461], ["Au", "1b", 0.5, 0.5, 0.8225]], "relaxed_in": "r²SCAN", "starting_structure": "a calculated one from the Open Quantum Materials Database"}, "values": {"filled_shells": {"Hf 5d": {"electrons_per_atom": 2.9, "centre_eV": -3.08, "lower_mark_eV": -6.0, "upper_mark_eV": -0.5}, "Pt 5d": {"electrons_per_atom": 9.0, "centre_eV": -3.21, "lower_mark_eV": -5.3, "upper_mark_eV": -1.4}, "Au 5d": {"electrons_per_atom": 9.5, "centre_eV": -5.01, "lower_mark_eV": -6.2, "upper_mark_eV": -2.7}}, "states_at_the_fermi_level_per_eV_per_atom": 0.27, "mean_states_per_eV_per_atom_in_ranges_from_the_fermi_level": {"−1.5 to 0 eV": 0.73, "−0.3 to 0 eV": 0.34, "0 to 0.3 eV": 0.27, "0 to 1.5 eV": 0.27}, "shares_at_the_fermi_level_percent": {"Hf 5d": 43, "Pt 5d": 20, "Au 5d": 1, "the rest": 36}, "states_at_the_fermi_level_per_eV_per_atom_of_its_element": {"Hf 5d": 0.35, "Pt 5d": 0.1, "Au 5d": 0.022}}, "ground_state": {"method": "r²SCAN", "program": "our DFT code", "energy_above_hull_meV_per_atom": 10, "magnetic_order": "none"}, "notes_on_the_results": {"notes": ["Within 1.5 eV of the Fermi level the density of states, per eV and atom and averaged over about 0.1 eV, is highest (1.46) at the lower end of that range. Within 1.5 eV of the Fermi level it is lowest (0.22) at +1.35 eV."]}, "run_times": {"this_property": ["Our DFT code, r²SCAN single point with density of states (6 atoms, 400 k-points, 2,888-point k-mesh for the density of states): 1.8 min on 4 vCPUs (AMD EPYC)."]}}